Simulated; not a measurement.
{"formula": "Pd3Bi2S2", "space_group": "I2_13", "property": "surface energy and work function", "of": {"face": "(1 1 0)", "terminations": ["Pd, with S at 1.16 Å beneath it as cut", "S, with Pd at 0.14 Å beneath it as cut"]}, "method": {"name": "r²SCAN on a slab", "program": "dft", "known_error": "In our r²SCAN tests, work functions were 0.2 eV too low on average and up to 0.7 (37 faces of 16 crystals), and five elements' mean surface energies within 21% of measurement; compounds' are untested."}, "notes": ["The surface stress is rough: in our test on one face of a metal, it went from 0.8 to 1.9 N/m with the mesh and the thickness.", "The cut breaks 8.0 Pd–Bi (2.79 to 3.10 Å) and 2.0 Pd–S (2.34 Å) bonds per nm², besides 4.0 Bi–S (3.31 Å) contacts, for the two new faces together.", "The slab's two sides differ, so its energy and stress are their means, and any pair of numbers is in the order of the terminations.", "The slab is bare and stoichiometric. A learned potential (PET-OMat) chose its cut and starting positions, from which r²SCAN relaxed it, with its middle held. A reconstruction may have been missed, and no other thickness was tried.", "The values leave out spin–orbit coupling."], "structure": {"cell": {"a": 8.389}, "sites": [["Pd", "12b", 0.2814, 0, 0.25], ["Bi", "8a", 0.005, 0.005, 0.005], ["S", "8a", 0.2774, 0.2774, 0.2774]], "relaxed_in": "r²SCAN", "starting_structure": "a calculated one from the Materials Project", "slab": {"atoms": 28, "thickness_A": 11.9, "surface_cell": {"a": 7.27, "b": 7.27, "gamma": 109.5}}}, "values": {"mean_surface_energy_J_per_m2": 0.59, "work_function_eV": [4.61, 4.54], "mean_tensile_surface_stress_averaged_over_directions_N_per_m": 0.7, "outer_atoms_move_out_from_slab_middle_A": [{"Pd": -0.36}, {"S": -0.01}]}, "ground_state": {"method": "r²SCAN", "program": "dft", "energy_above_hull_meV_per_atom": 0, "magnetic_order": "none"}, "notes_on_the_results": {"notes": ["Another cut of this face gives 0.59 J/m², as the mean of its two sides."]}, "run_times": {"this_property": ["The learned potential PET-OMat, first guess at the structure, which DFT may not use (14 atoms): 9 s on 4 vCPUs (Intel Xeon).", "The learned potential PET-OMat, screening and relaxations of candidate slabs, 3 runs (at most 112 atoms): from 1.7 min (1 face) to 2.9 min (8 faces) on 16 vCPUs, summing to 6.4 min.", "r²SCAN relaxation in a fixed cell, 5 runs (cell with vacuum): from 50 s (28 atoms, 25 k-points, 7 steps) to 3.1 min (56 atoms, 15 k-points, 7 steps) on 16 vCPUs (AMD EPYC), summing to 9.4 min.", "r²SCAN single point, 6 runs: from 50 s (28 atoms, 64 k-points, cell with vacuum) to 6.2 min (56 atoms, 32 k-points, cell with vacuum) on 16 vCPUs, summing to 19 min.", "r²SCAN single point (14 atoms, 704 k-points): 9.4 min on 4 vCPUs (Intel Xeon Platinum 8259CL).", "r²SCAN single point, 2 runs: 6 s (14 atoms, 784 k-points) and 10 s (28 atoms, 352 k-points) on one H100 GPU.", "Together these used 9.9 vCPU-hours and 16 s of an H100.", "These runs were for 5 cuts of its faces together."]}}